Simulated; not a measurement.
{"material": "amorphous SiO₂/largely crystalline HfO₂ with an oxide layer of 75% Gd and 25% Li", "family": "dipole layers between amorphous silica and largely crystalline hafnia", "design": {"dopant": "Gd", "codopant": "Li", "share": 25}, "added_cations_1e14_per_cm2": {"Gd": 5.44, "Li": 1.81}, "method": "Learned potentials made this structure. NEP89 quenched the two films, and PET-MAD relaxed them, and then, with every mass set to 25 u, melted the middle of the stack at 5000 K, held it at 3200 K for 4.5 ps, cooled it to 1400 K in 9 ps and then to 100 K, and relaxed it. r²SCAN in VASP at 420 eV (PAW, Γ point, dipole correction) then relaxed it for up to 12 steps, towards 0.12 eV/Å. Atoms tagged 0 stayed where the potentials put them, and those tagged 2 moved as one body. A threshold shift is the vacuum step of a blank, which is the same stack with a layer of HfO₂, less this stack's. The learned potential is poor for open 4f shells, so it melted Y in place of Gd, and only the DFT relaxation tells the two apart. There Gd is trivalent, with its 4f electrons held in the core, so their levels are left out of the gap. Our DFT code has no PAW file of Eu, Gd or Yb with 4f in the core, so VASP calculated these cells. The undoped ones are our DFT code's.", "check_against_measurements": "This method missed its check: for six elements, differences between mean shifts were 0.32 V off, where 0.25 was allowed and predicting no change gives 0.44. That supports a large change's direction, and not its size. The other quantities are unchecked. Measured with Gd alone, in other stacks: about −0.35 V from a cap of unknown dose, though +0.11 V without the gate's silicon overlayer (Caraveo-Frescas et al., Applied Physics Letters, 2012). No measured shift was compared for Li.", "limits": "There is no silicon channel, gate metal or fixed charge, and the layer was put at the interface by hand. The potentials have no explicit long-range electrostatics. PET-MAD's energies favour large dipoles more than r²SCAN's do, so it probably exaggerates differences between layers. The slab's free faces can set its gap. The melt's height is fixed by an assumed volume for each oxide, which the added thickness mostly repeats.", "note": "This is one small glass. Its step scatters from glass to glass by 0.6 to 1.2 V, depending on the layer, so only the mean of many is a prediction. A state's shares are of its weight inside VASP's PAW spheres, and another division would give other shares.", "zero_of_the_shifts": "The blank only adds HfO₂ to HfO₂, which should shift nothing, yet its vacuum step lies 0.26 ± 0.05 V from that of the stack with no layer, for an unknown cause. So the zero of these shifts is unsure by about that much, and those from the blank were mostly more negative than the measured ones.", "threshold_shift_of_all_cells_V": {"mean": -0.629, "standard_error": 0.085, "cells": 126, "mean_from_the_stack_with_no_layer": -0.366}, "r2SCAN": {"vacuum_step_hafnia_less_silica_eV": -1.09, "slab_gap_eV": 4.087, "highest_filled_state_shares": {"Si": 0.0, "O": 0.95, "Hf": 0.05, "Gd": 0.0, "Li": 0.0}, "lowest_empty_state_shares": {"Si": 0.0, "O": 0.14, "Hf": 0.78, "Gd": 0.08, "Li": 0.0}, "threshold_shift_V": -0.762, "largest_force_left_eV_per_angstrom": 0.426, "dopants": {"Gd": {"effective_coordination_number": 5.61, "oxygen_bond_angstrom": 2.324, "share_of_its_oxygens_on_Si": 0.54, "share_of_its_oxygens_on_Hf": 0.61}, "Li": {"effective_coordination_number": 3.0, "oxygen_bond_angstrom": 1.944, "share_of_its_oxygens_on_Si": 0.5, "share_of_its_oxygens_on_Hf": 0.5}}, "Si_O_Si_bridges": 41, "oxygens_on_one_Si": 14, "O_O_bonds": 0}, "structure_from_the_learned_potentials": {"cell_angstrom": [10.5, 10.5, 29.0], "elements": "Si Si Si O O O O O Si O O O O O O O O O Si O Si O O O Si O O O O O Si O Si O O Si Si O Si Si Si O O O Si O O O Si O O Si O Si Si O O O O O O O O Si O O O Si Si O Si Si Hf O O Hf Hf O Hf O O O O O O Hf O Hf O Hf Hf O O Hf Hf O O O O Hf O O Hf O O O O Hf Hf Hf O Hf O O O O O Hf O O O O O Hf O Hf Hf O Hf O O O Hf O Hf O O O O O Hf O O O O O Gd Li Gd O O Li O O Gd Gd Gd O O O O Gd", "tags": "101000110010010110110100101010110101100011110110011011010001100101011000122122212221121222221212122211121121112211112121112121221111222221211121111111111111111111", "positions_angstrom": [[5.382, 5.353, 11.646], [5.356, 6.507, 6.104], [5.377, 1.772, 9.496], [4.18, 5.397, 5.943], [1.628, 4.806, 5.871], [1.114, 8.47, 8.038], [4.376, 2.546, 10.566], [4.715, 5.334, 10.126], [8.049, 5.33, 6.316], [6.78, 2.412, 8.768], [8.507, 1.372, 14.642], [6.089, 2.103, 6.252], [2.906, 4.525, 8.167], [3.402, 0.72, 12.424], [0.042, 10.028, 6.239], [6.518, 4.25, 11.761], [6.022, 6.859, 12.074], [6.75, 5.894, 5.51], [3.24, 5.541, 9.427], [9.943, 3.626, 12.514], [1.043, 8.726, 6.446], [5.304, 8.247, 10.029], [2.514, 9.02, 5.886], [9.442, 9.755, 8.572], [0.728, 0.922, 9.754], [4.476, 9.098, 7.79], [7.908, 8.132, 10.592], [7.927, 3.803, 6.824], [4.17, 9.23, 14.243], [8.487, 1.21, 7.021], [0.852, 8.283, 13.519], [0.716, 9.784, 10.216], [0.017, 8.71, 9.196], [1.914, 7.306, 12.702], [3.513, 2.834, 6.23], [3.137, 10.417, 13.822], [6.835, 1.489, 14.707], [0.571, 7.324, 5.785], [4.574, 1.642, 6.603], [4.758, 7.742, 8.624], [3.061, 1.878, 11.305], [10.273, 1.63, 10.821], [5.926, 0.63, 10.501], [6.061, 1.331, 13.26], [0.358, 5.767, 6.224], [2.276, 1.288, 10.031], [6.509, 0.065, 15.463], [5.62, 6.753, 7.686], [9.351, 6.058, 8.75], [2.183, 5.526, 10.706], [8.927, 4.935, 9.794], [4.083, 9.208, 6.209], [2.113, 2.936, 12.073], [2.444, 5.802, 12.304], [9.804, 0.37, 7.443], [10.011, 7.279, 9.675], [4.896, 7.964, 5.485], [0.142, 5.61, 7.845], [4.504, 1.344, 8.208], [8.104, 0.946, 11.846], [4.004, 5.446, 12.605], [0.369, 1.413, 8.148], [4.37, 0.25, 5.785], [0.915, 3.439, 13.093], [9.456, 5.36, 5.489], [0.459, 7.484, 14.921], [3.315, 7.041, 8.79], [6.472, 8.141, 11.123], [6.588, 0.464, 11.979], [8.207, 6.273, 7.636], [3.06, 4.377, 6.544], [7.349, 2.369, 7.232], [6.212, 7.708, 18.104], [9.924, 5.182, 23.459], [6.427, 7.989, 23.515], [3.981, 9.594, 16.429], [1.177, 9.14, 23.084], [9.926, 10.432, 23.46], [8.174, 3.89, 23.088], [0.121, 9.314, 18.8], [1.176, 7.671, 21.693], [1.174, 5.146, 21.501], [2.924, 5.183, 23.455], [5.484, 8.233, 16.343], [7.942, 6.342, 17.589], [2.926, 1.307, 21.985], [8.374, 1.467, 17.413], [8.178, 9.14, 23.088], [6.422, 2.74, 23.515], [6.425, 1.304, 21.99], [1.175, 3.891, 23.083], [8.173, 2.419, 21.702], [6.816, 3.889, 19.291], [2.926, 6.557, 21.985], [8.2, 5.401, 19.367], [4.684, 10.396, 21.502], [6.493, 1.205, 19.844], [2.926, 7.993, 23.51], [4.681, 5.147, 21.503], [4.676, 3.89, 23.085], [4.589, 0.834, 17.401], [3.626, 4.297, 15.621], [8.221, 10.03, 16.456], [8.176, 7.67, 21.699], [0.939, 1.829, 17.607], [9.47, 3.906, 18.852], [8.175, 5.143, 21.505], [0.929, 8.768, 17.032], [9.248, 6.574, 16.081], [1.076, 0.529, 19.142], [4.678, 7.671, 21.697], [9.923, 1.304, 21.988], [2.899, 5.917, 19.685], [4.138, 3.299, 18.513], [2.329, 10.05, 17.688], [6.264, 5.922, 14.812], [8.175, 10.394, 21.505], [5.522, 4.613, 15.944], [6.425, 5.181, 23.462], [7.69, 9.103, 18.137], [6.412, 6.504, 19.852], [2.691, 7.907, 16.339], [1.174, 10.396, 21.501], [8.155, 2.264, 19.194], [9.929, 7.992, 23.511], [4.736, 0.394, 19.302], [4.679, 9.14, 23.086], [1.173, 2.419, 21.694], [1.046, 5.374, 19.118], [5.245, 5.783, 17.623], [1.614, 9.753, 13.691], [1.632, 4.448, 17.49], [6.427, 6.554, 21.989], [4.676, 2.421, 21.696], [9.925, 6.555, 21.987], [6.426, 10.43, 23.464], [2.927, 10.433, 23.454], [9.926, 6.379, 19.888], [2.924, 2.743, 23.509], [6.336, 9.359, 12.301], [4.782, 4.858, 19.355], [10.022, 8.782, 12.775], [9.926, 2.742, 23.512], [9.797, 1.268, 19.896], [4.819, 8.993, 18.761], [0.36, 6.762, 17.413], [1.962, 5.81, 15.803], [9.304, 7.602, 11.484], [9.949, 0.593, 12.891], [2.919, 1.089, 19.869], [1.571, 4.944, 13.447], [8.86, 9.462, 19.734], [8.145, 8.183, 15.378], [0.772, 2.371, 14.32], [9.945, 2.629, 16.159], [6.153, 8.022, 14.294], [2.976, 2.429, 16.897], [9.788, 4.786, 15.614], [3.154, 0.74, 15.223], [6.376, 2.841, 15.469], [10.171, 9.981, 16.069], [8.442, 3.321, 11.03]]}, "structure_after_r2SCAN": {"cell_angstrom": [10.5, 10.5, 29.0], "elements": "Si Si Si O O O O O Si O O O O O O O O O Si O Si O O O Si O O O O O Si O Si O O Si Si O Si Si Si O O O Si O O O Si O O Si O Si Si O O O O O O O O Si O O O Si Si O Si Si Hf O O Hf Hf O Hf O O O O O O Hf O Hf O Hf Hf O O Hf Hf O O O O Hf O O Hf O O O O Hf Hf Hf O Hf O O O O O Hf O O O O O Hf O Hf Hf O Hf O O O Hf O Hf O O O O O Hf O O O O O Gd Li Gd O O Li O O Gd Gd Gd O O O O Gd", "tags": "101000110010010110110100101010110101100011110110011011010001100101011000122122212221121222221212122211121121112211112121112121221111222221211121111111111111111111", "positions_angstrom": [[5.432, 5.266, 11.558], [5.356, 6.507, 6.104], [5.406, 1.742, 9.475], [4.18, 5.397, 5.943], [1.628, 4.806, 5.871], [1.114, 8.47, 8.038], [4.447, 2.496, 10.59], [4.766, 5.288, 10.041], [8.049, 5.33, 6.316], [6.78, 2.412, 8.768], [8.54, 1.135, 14.471], [6.089, 2.103, 6.252], [2.906, 4.525, 8.167], [3.556, 0.436, 12.192], [0.042, 10.028, 6.239], [6.562, 4.155, 11.686], [6.132, 6.745, 11.934], [6.75, 5.894, 5.51], [3.272, 5.523, 9.386], [10.122, 3.044, 12.797], [1.043, 8.726, 6.446], [5.241, 8.237, 10.048], [2.514, 9.02, 5.886], [9.442, 9.755, 8.572], [0.772, 0.948, 9.704], [4.476, 9.098, 7.79], [7.884, 7.91, 10.268], [7.927, 3.803, 6.824], [4.207, 8.954, 14.003], [8.487, 1.21, 7.021], [0.872, 8.18, 13.331], [0.711, 9.821, 10.212], [0.017, 8.71, 9.196], [1.961, 7.233, 12.529], [3.513, 2.834, 6.23], [3.221, 10.167, 13.588], [6.878, 1.326, 14.555], [0.571, 7.324, 5.785], [4.574, 1.642, 6.603], [4.758, 7.742, 8.624], [3.16, 1.741, 11.288], [10.298, 1.684, 10.718], [5.917, 0.506, 10.376], [6.106, 1.21, 13.1], [0.358, 5.767, 6.224], [2.307, 1.33, 9.984], [6.511, -0.105, 15.283], [5.62, 6.753, 7.686], [9.351, 6.058, 8.75], [2.204, 5.39, 10.622], [8.996, 4.948, 9.856], [4.083, 9.208, 6.209], [2.259, 2.653, 12.277], [2.484, 5.733, 12.185], [9.804, 0.37, 7.443], [10.092, 7.255, 9.664], [4.896, 7.964, 5.485], [0.142, 5.61, 7.845], [4.504, 1.344, 8.208], [8.13, 0.887, 11.626], [4.048, 5.402, 12.494], [0.369, 1.413, 8.148], [4.37, 0.25, 5.785], [1.14, 3.284, 13.298], [9.456, 5.36, 5.489], [0.537, 7.427, 14.758], [3.315, 7.041, 8.79], [6.526, 8.032, 10.972], [6.633, 0.359, 11.819], [8.207, 6.273, 7.636], [3.06, 4.377, 6.544], [7.349, 2.369, 7.232], [6.272, 7.556, 17.891], [9.966, 5.002, 23.195], [6.469, 7.809, 23.25], [4.084, 9.435, 16.231], [1.219, 8.96, 22.82], [9.968, 10.252, 23.196], [8.216, 3.71, 22.824], [0.2, 9.19, 18.568], [1.218, 7.49, 21.429], [1.216, 4.966, 21.237], [2.966, 5.003, 23.191], [5.55, 8.05, 16.142], [7.992, 6.208, 17.377], [2.968, 1.127, 21.721], [8.372, 1.231, 17.228], [8.22, 8.959, 22.824], [6.464, 2.56, 23.251], [6.467, 1.123, 21.726], [1.217, 3.71, 22.819], [8.215, 2.239, 21.438], [6.772, 3.706, 19.177], [2.968, 6.376, 21.721], [8.198, 5.188, 19.101], [4.726, 10.216, 21.238], [6.489, 1.01, 19.602], [2.968, 7.813, 23.246], [4.723, 4.967, 21.239], [4.718, 3.71, 22.821], [4.639, 0.702, 17.166], [3.701, 4.213, 15.408], [8.293, 9.91, 16.211], [8.218, 7.489, 21.435], [0.943, 1.723, 17.484], [9.224, 3.653, 18.312], [8.217, 4.963, 21.241], [1.032, 8.692, 16.81], [9.331, 6.556, 15.942], [1.122, 0.406, 18.939], [4.72, 7.491, 21.433], [9.965, 1.124, 21.724], [3.024, 5.915, 19.494], [4.142, 3.209, 18.198], [2.397, 9.984, 17.463], [6.3, 5.732, 14.59], [8.217, 10.214, 21.241], [5.576, 4.459, 15.758], [6.467, 5.0, 23.198], [7.766, 8.922, 17.864], [6.482, 6.343, 19.609], [2.773, 7.795, 16.159], [1.216, 10.216, 21.237], [8.126, 2.045, 18.977], [9.971, 7.812, 23.247], [4.736, 0.239, 19.045], [4.721, 8.96, 22.822], [1.215, 2.239, 21.43], [1.205, 5.456, 18.906], [5.335, 5.634, 17.415], [1.639, 9.65, 13.448], [1.599, 4.346, 17.388], [6.469, 6.374, 21.725], [4.718, 2.241, 21.432], [9.967, 6.375, 21.723], [6.468, 10.25, 23.2], [2.969, 10.253, 23.19], [9.928, 6.103, 19.645], [2.966, 2.562, 23.245], [6.536, 9.244, 12.14], [4.871, 4.663, 19.118], [10.02, 8.608, 12.577], [9.968, 2.562, 23.248], [9.822, 1.144, 19.656], [4.859, 8.854, 18.479], [0.469, 6.716, 17.26], [1.975, 5.652, 15.61], [9.234, 7.424, 11.347], [9.96, 0.46, 12.662], [2.961, 0.954, 19.642], [1.585, 4.886, 13.284], [8.914, 9.276, 19.446], [8.221, 8.058, 15.139], [1.28, 2.707, 14.804], [9.929, 2.705, 16.2], [6.235, 7.855, 14.102], [2.927, 2.252, 16.551], [9.894, 4.838, 15.374], [3.268, 0.514, 14.966], [6.464, 2.695, 15.306], [10.234, 9.829, 15.842], [8.573, 3.288, 11.131]]}, "run_times": ["melt and quench of 2 cells with the learned potential PET-MAD, 64 runs (162 atoms): 2,185 to 7,418 s each on 4 vCPUs (AMD EPYC, Intel Xeon).", "r²SCAN relaxation in VASP, 126 runs (162 atoms): 1,263 to 5,955 s each on 16 vCPUs (AMD EPYC, Intel Xeon).", "HSE06 single point in VASP, 4 runs (162 atoms): 1,555 to 2,656 s each on 16 vCPUs (AMD EPYC)."]}